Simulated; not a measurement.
{"formula": "Rb3U3TiS8", "space_group": "R-3m", "property": "magnetic ground state among collinear orders", "method": {"name": "r²SCAN+rVV10", "program": "dft", "known_error": "On compounds of Ce, Yb and the actinides in our tests, it told rightly whether a magnet has a net moment or is an antiferromagnet in 29 of 41, and gave moments to 30 of 43 that have no magnetic order. Its competing phases and elements may have used any of our builds. Put on one zero, their energies agreed within 0.13 meV per atom in nine of ten, but about one magnetic run in fifty ended in another state."}, "notes": ["The moments are spins alone, and a site's is that within a sphere whose radius is about 0.4 of its atom's shortest bond.", "A label such as S1 counts that element's sites, in the structure's order.", "The values with spin–orbit coupling rest on a further run, with no atom moved and the spins started along c. All the others leave it out. A small change in an actinide's spin doesn't show that the coupling matters little.", "The polarisation is averaged over about 0.1 eV.", "A partly filled 5f shell has several states in r²SCAN, and a calculation can end in one that is up to 0.1 eV per atom above the lowest, with another gap and another ranking of the magnetic orders.", "The moments on uranium are the spins alone, without the orbital moment, which opposes the spin and is usually as large or larger. The real moments on uranium, and their order, may be quite different, or they may vanish.", "Without a U, r²SCAN+rVV10 can turn an insulating sulfide or selenide with moments into a metal, as r²SCAN did GaV₄S₈ in our tests, though most such metals had no gap in HSE06 either.", "r²SCAN+rVV10 can give a metal moments that are too large, or that the real one lacks, and can choose the wrong order."], "caution": "Some of these results are doubtful; see the notes after them.", "values": {"magnetic_order": "ferromagnetic", "kind_of_order_is_decided_in_this_method": false, "net_moment_μB_per_formula_unit": 9.0, "magnetisation_T": 0.25, "site_moments_μB": {"U": 2.27, "Ti": 1.08, "S1": -0.05, "S2": -0.06}, "spin_polarisation_at_fermi_level_percent": 100, "whole_band_gap_of_the_insulating_spin_eV": 2.85, "with_spin_orbit": {"sizes_of_spin_moments_μB": {"U": 2.12, "Ti": 1.11}, "net_spin_moment_μB_per_formula_unit": 8.66}, "without_it_on_the_same_k_points": {"sizes_of_spin_moments_μB": {"U": 2.27, "Ti": 1.08}, "net_spin_moment_μB_per_formula_unit": 9.0}, "list_of_orders": [{"order": "parallel spins", "energy_meV_per_magnetic_atom": 0}, {"order": "spins opposed in none of the U–U pairs at 3.98 Å, none of the Ti–U pairs at 3.98 Å and all of the U–U pairs at 8.07 Å", "energy_meV_per_magnetic_atom": 0.4}, {"order": "spins opposed in none of the U–U pairs at 3.98 Å, all of the Ti–U pairs at 3.98 Å and all of the U–U pairs at 8.07 Å (0.7 μB on Ti)", "energy_meV_per_magnetic_atom": 46}]}, "structure": {"cell": {"a": 7.96, "c": 23.199}, "sites": [["Rb", "9d", 0.5, 0, 0.5], ["U", "9e", 0.5, 0, 0], ["Ti", "3a", 0, 0, 0], ["S", "6c", 0, 0, 0.2678], ["S", "18h", 0.1584, 0.8416, 0.0612]], "relaxed_in": "r²SCAN+rVV10", "starting_structure": "a calculated one from the Alexandria database"}, "ground_state": {"method": "r²SCAN+rVV10", "program": "dft", "energy_above_hull_meV_per_atom": 33}, "notes_on_the_results": {"notes": ["By their coarse meshes of k-points, the list's energies can be several meV off.", "The magnetic order is undecided, since the lowest states are too close to rank with confidence. One of them has opposed spins and no net moment, and the values are for another.", "This is the lowest state found from 11 collinear starts. The list's distances and energies, per U or Ti atom, are from rougher runs with fewer k-points, on the structure relaxed from parallel spins. With the full k-points, and relaxed only where that promised a gain, the best other state lies 0.4 meV per U or Ti atom higher. The list leaves out further states, from +56 up.", "The Ti ions lie on a symmetry axis and, by a rough count from the net moment, may have their d level partly filled, and no run started from a Jahn–Teller distortion that alternates from ion to ion. So r²SCAN+rVV10 could have missed a gap that needs such a distortion, or an order of the orbitals or charges.", "It is a half-metal, with its gap in the minority spin. r²SCAN puts the filled 5f levels of uranium too high and the empty ones too low, which can close a gap, and then makes its magnetic order and spin polarisation unreliable."]}}